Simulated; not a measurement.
{"formula": "C7H17Cl3NOTa", "space_group": "P-1", "property": "effective masses", "method": {"name": "r²SCAN+rVV10 without spin–orbit coupling or phonons, as the bare bands' conductivity masses, averaged over each edge's carriers at 300 K", "program": "The DFT code and BoltzTraP2 26.3.1"}, "notes": ["A carrier's mass is the harmonic mean over directions.", "The distance to the next band is the least at one k-point, among the states within 0.1 eV of the edge.", "A density-of-states mass gives the effective density of states at 300 K, and can lie under the conductivity mass where a band isn't parabolic.", "Spin–orbit coupling on its heavy atoms can change the masses markedly.", "Values are capped at 50 mₑ. A heavier mass is only rough, and the interpolation's noise can make it far too light.", "Coordinates of k are in the reciprocal axes of the conventional cell.", "The remaining notes are on the crystal's structure and ground state.", "In a crystal of molecules, the gap in r²SCAN+rVV10 was typically 35 to 45% narrower than by G₀W₀ in our tests."], "structure": {"cell": {"a": 7.934, "b": 8.67, "c": 10.602, "alpha": 68.36, "beta": 85.99, "gamma": 71.16}, "sites": [["N", "2i", 0.1286, 0.3286, 0.2245], ["H", "2i", 0.0617, 0.2589, 0.7708], ["H", "2i", 0.0741, 0.4554, 0.6423], ["H", "2i", 0.0948, 0.5806, 0.0835], ["H", "2i", 0.1051, 0.4661, 0.8699], ["H", "2i", 0.1339, 0.5794, 0.3203], ["H", "2i", 0.2473, 0.8003, 0.1495], ["H", "2i", 0.3078, 0.6997, 0.4007], ["H", "2i", 0.3368, 0.4364, 0.0054], ["H", "2i", 0.3475, 0.4007, 0.2503], ["H", "2i", 0.3646, 0.2105, 0.0545], ["H", "2i", 0.3686, 0.3479, 0.5915], ["H", "2i", 0.3913, 0.1743, 0.3002], ["H", "2i", 0.4038, 0.1226, 0.6834], ["H", "2i", 0.427, 0.886, 0.1202], ["H", "2i", 0.4698, 0.6571, 0.198], ["H", "2i", 0.4808, 0.1926, 0.5168], ["H", "2i", 0.4613, 0.7219, 0.9104], ["Ta", "2i", 0.0282, 0.1414, 0.3058], ["C", "2i", 0.0048, 0.6001, 0.2757], ["C", "2i", 0.0254, 0.517, 0.1695], ["C", "2i", 0.3225, 0.3003, 0.2223], ["C", "2i", 0.3624, 0.798, 0.3297], ["C", "2i", 0.3764, 0.7846, 0.1906], ["C", "2i", 0.3942, 0.3073, 0.0843], ["C", "2i", 0.4622, 0.2164, 0.6117], ["O", "2i", 0.2357, 0.9638, 0.3183], ["Cl", "2i", 0.0845, 0.8836, 0.8831], ["Cl", "2i", 0.0923, 0.1217, 0.5394], ["Cl", "2i", 0.2665, 0.6751, 0.6776]], "relaxed_in": "r²SCAN+rVV10", "starting_structure": "a measured one from the Crystallography Open Database"}, "values": {"electron_mass_mₑ": 10, "electron_masses_by_direction_mₑ": {"at 9° from [01−1]": 4.8, "at 9° from a": 14, "at 13° from [011]": "over 50"}, "electron_density_of_states_mass_mₑ": 8.8, "effective_density_of_conduction_states_at_300_K_per_cm3": 6.6e+20, "conduction_bottom_at": "zone-boundary point k = (0.5, 0, 0)", "distance_to_the_next_conduction_band_eV": 0.03, "hole_mass_mₑ": 7.3, "hole_masses_by_direction_mₑ": {"at 19° from the normal to the ac plane": 3.2, "along c": 11, "normal to the bc plane": "over 50"}, "hole_density_of_states_mass_mₑ": 8.4, "effective_density_of_valence_states_at_300_K_per_cm3": 6.1e+20, "valence_top_at": "zone-boundary point k = (0, 0, 0.5)", "distance_to_the_next_valence_band_eV": 0.06}, "ground_state": {"method": "r²SCAN+rVV10", "program": "dft", "energy_above_hull_meV_per_atom": 92, "magnetic_order": "none"}, "notes_on_the_results": {"notes": ["Electrons, whose edge lies at the zone-boundary point k = (0.5, 0, 0): 4.82 mₑ at 9° from [01−1], 14.2 at 9° from a and 78 at 13° from [011], with a harmonic mean of 10.3. Their density-of-states mass, with all bands and valleys, is 8.83 mₑ. At the edge's own wavevector, the next band lies 0.20 eV higher. Among the states within 0.1 eV of the edge, that vertical distance falls to about 0.03 eV.", "Holes, whose edge lies at the zone-boundary point k = (0, 0, 0.5): 3.23 mₑ at 19° from the normal to the ac plane, 10.7 along c and 150 normal to the bc plane, with a harmonic mean of 7.32. Their density-of-states mass, with all bands and valleys, is 8.36 mₑ. At the edge's own wavevector, the next band lies 0.22 eV lower. Among the states within 0.1 eV of the edge, that vertical distance falls to about 0.06 eV."], "on_the_method": {"known_error": "We have no test on crystals of molecules or on bands as narrow as its electrons' and holes', whose masses depend strongly on the functional, and whose real carriers often hop as small polarons."}}, "run_times": {"this_property": ["r²SCAN+rVV10 single point with band energies, 6 runs (60 atoms, 18 k-points): from 8 s (bands at 2 k-points) to 82 s (bands at 320 k-points) on 16 vCPUs (Intel Xeon), summing to 4.2 min.", "BoltzTraP2, band interpolation and Boltzmann transport (60 atoms, 6 bands, 323 irreducible k-points): 4 s on 4 vCPUs (AMD EPYC).", "Together these used 67 vCPU-minutes."]}}